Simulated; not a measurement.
{"formula": "AuZn15", "space_group": "P-6m2", "property": "optical response and colour of a metal", "method": {"name": "r²SCAN", "program": "dft", "known_error": "In our tests on 21 metals, its reflectance near 633 nm missed the measured one by 4 percentage points in the median, but by 19 to 28 in copper, TiN and AuAl₂, and in an earlier test by 38 in VN."}, "notes": ["The spectrum is that of independent particles, without local fields or spin–orbit coupling. The free electrons' damping isn't calculated, but taken as 0.1 eV. The transitions between bands are smeared by 0.1 eV, and their lifetimes, which would smooth peaks and dips, are left out.", "A reflectance is a flat surface's at normal incidence, and the colour is that of its mirror reflection in daylight. They and ε are means over polarisations. The film is free-standing and has that mean ε, and the sunlight is AM1.5G. The sphere is far smaller than the wavelength, and a value for a range is a mean over photon energy.", "The lowest plasmon is taken as the first energy at which ε₁ rises through zero with an ε₂ under 2, or under 5 if that zero is sharp. The strongest peak of energy loss can lie far higher. Over 8 eV ε₁ often grazes zero, so the plasmon can be many eV wide, and another zero could have counted. Its energy hasn't been tested against measurement."], "values": {"unscreened_plasma_energy_of_free_electrons_eV": 6.97, "least_unscreened_plasma_energy_over_polarisations_eV": 6.6, "polarisation_of_plasmon_and_onset": "along c", "lowest_plasmon_eV": 12.22, "interband_onset_eV": null, "reflectance_percent": {"450 nm": 82, "550 nm": 77, "633 nm": 76, "650 nm": 75}, "permittivity_at_633_nm": {"ε1": -23, "ε2": 48}, "interband_ε2": {"0.5 eV": 181, "0.75 eV": 44, "1 eV": 20, "1.25 eV": 23, "1.5 eV": 52, "2 eV": 46, "3 eV": 13, "5 eV": 1.8}, "plasmonic_quality_−ε1/ε2_at_633_nm": 0.48, "colour_CIELAB": {"L*": 90, "a*": 0, "b*": -4, "C*": 4}, "sunlight_absorbed_by_an_opaque_piece_percent": 22, "daylight_through_a_10_nm_film_percent": 7, "width_of_hyperbolic_range_eV": 0.0, "absorption_of_a_small_sphere_in_water_um2_per_um3": {"400 to 700 nm": 5.0, "700 to 1350 nm": 2.7}, "mean_interband_ε2_from_800_to_2500_nm": 46}, "structure": {"cell": {"a": 5.431, "c": 8.941}, "sites": [["Au", "1a", 0, 0, 0], ["Zn", "1b", 0, 0, 0.5], ["Zn", "2h", "1/3", "2/3", 0.2539], ["Zn", "3j", 0.4982, 0.5018, 0], ["Zn", "3k", 0.4998, 0.5002, 0.5], ["Zn", "6n", 0.8315, 0.1685, 0.2529]], "relaxed_in": "r²SCAN", "starting_structure": "a calculated one from the Alexandria database"}, "ground_state": {"method": "r²SCAN", "program": "dft", "energy_above_hull_meV_per_atom": 8, "magnetic_order": "none"}, "notes_on_the_results": {"notes": ["The free electrons' plasma energy is 6.97 eV (6.6 across c and 7.7 along c). The plasmon is given for light polarised along c, where the crystal conducts best. With the transitions between bands, the lowest plasmon lies at 12.22 eV, where that polarisation's ε₁ rises through zero and ε₂, with the free electrons' part, is 1.1.", "Up to 8 eV, the mean ε₂ of the transitions between bands has a local peak of 56 at 1.7 eV. For light polarised along c, the ε₂ of the transitions between bands is already over 1 at 0.3 eV, the lowest energy that is looked at, so no onset is given. A clear window, in which it stays under 1 just above the plasmon, is looked for only where the plasmon lies under 5 eV.", "At 633 nm, depending on the polarisation, it reflects 74% across c and 80% along c, a contrast of 6 points.", "Between 0.5 and 5 eV, a small sphere of it in water absorbs with its most prominent peak at 1.15 eV, where its cross-section for each volume is 5.1 μm² per μm³ and ε is −3.7 + 17i for the polarisation that absorbs most. By 5 eV that cross-section has risen further, to 68. The sphere's plasmon needs ε₁ near −3.5 and a small ε₂.", "From 1.17 eV to 1.66 eV, ε₁ is negative for one polarisation and positive for another. But to count as hyperbolic it has to be larger in size than ε₂ in both, and no such range is 0.05 eV wide. Within that stretch it comes nearest at 1.28 eV, where ε is 18 + 29i across c and −42 + 29i along c."]}, "run_times": {"this_property": ["r²SCAN single point with independent-particle optics (16 atoms, 320 k-points, 173 bands, k·p interpolation between the k-points): 2.5 min on 4 vCPUs (AMD EPYC)."]}}